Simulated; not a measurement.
{"formula": "Sr2CoTaO6", "space_group": "C2/m", "property": "orbital make-up of the electronic states", "method": {"name": "r²SCAN+U (U = 2.3 eV on Co), with Löwdin's projections of the states", "program": "our DFT code", "known_error": "In our tests on eleven compounds of Cr to Ni, VASP's U, which acts on other orbitals than our DFT code's, gave the d states 1 to 9 points more of the valence edge, in one made the lowest empty state another band's, and moved the d states' centre up by up to 0.4 eV and the anion's p down by up to 0.6 in the five where those were compared, while another choice of orbitals often changes a share by 10 to 60% of itself."}, "notes": ["Our DFT code projects the states on free atoms' orbitals, made orthogonal by Löwdin's method, and our own script averages over energy, so counts and shares are approximate.", "A shell's centre is the mean energy of the middle 80% of its filled states, over all its element's atoms, and its marks are the means around their 10% and 90% points. Its count includes its share of the bonds, so a formally empty shell has one too.", "What a shell has below the lowest energy that is counted, as in the 2s bands of N, O and F, is left out, so its count can be short.", "Energies are from the valence-band top, and states are counted down to −12 eV. A shell may have gaps between its marks, so its centre is a mean and needn't be a level. Weight in a distant band can pull a mark far out, and the centre too.", "The U lowers the filled states of the shell that it acts on and raises the empty ones, so these figures depend on its size.", "The shares of the highest filled and the lowest empty state are means over any states that are degenerate with them. Those within 0.3 eV can differ, since a flatter band nearby can outweigh that state.", "The rest of the states lies in shells that aren't named, such as most elements' outer s, or in no orbital, as between the atoms. Most metals' empty p shells aren't projected on, so their neighbours' counts and shares take in part of that weight.", "The empty d shell of Sr is projected on for the shares, and not for the counts.", "The d shell of Sr is wide enough to take in part of the neighbours' states, so its weight in the filled states can be too high.", "These states are calculated without spin–orbit coupling, which would split Ta 5d.", "The remaining notes are on the crystal's structure and ground state.", "In a compound of low-spin Fe, Co or Ni without moments, the gap in r²SCAN+U can be too wide as well as too narrow."], "values": {"filled_shells": {"Co 3d": {"electrons_per_atom": 7.1, "centre_eV": -2.23, "lower_mark_eV": -4.5, "upper_mark_eV": -0.2}, "Ta 5d": {"electrons_per_atom": 2.5, "centre_eV": -3.86, "lower_mark_eV": -5.1, "upper_mark_eV": -2.1}, "O 2p": {"electrons_per_atom": 5.1, "centre_eV": -2.43, "lower_mark_eV": -4.8, "upper_mark_eV": -0.4}}, "shares_within_0.3_eV_of_the_valence_band_top_percent": {"O 2p": 66, "Co 3d": 30, "Sr 4d": 2, "the rest": 1}, "shares_within_0.3_eV_of_the_conduction_band_bottom_percent": {"Co 3d": 71, "O 2p": 13, "Ta 5d": 7, "the rest": 8}, "shares_of_the_highest_filled_state_percent": {"O 2p": 51, "Co 3d": 46, "Sr 4d": 3, "the rest": 1}, "shares_of_the_lowest_empty_state_percent": {"Co 3d": 73, "Ta 5d": 10, "O 2p": 8, "Sr 4d": 1, "the rest": 8}}, "structure": {"cell": {"a": 9.52, "b": 5.497, "c": 5.496, "beta": 125.26}, "sites": [["Sr", "4i", 0.25, 0, 0.75], ["Co", "2a", 0, 0, 0], ["Ta", "2d", 0, 0.5, 0.5], ["O", "4i", 0.2464, 0, 0.2436], ["O", "8j", 0.0014, 0.2464, 0.2479]], "relaxed_in": "r²SCAN+U (U = 2.3 eV on Co)", "starting_structure": "a calculated one from the Alexandria database"}, "ground_state": {"method": "r²SCAN+U", "program": "our DFT code", "energy_above_hull_meV_per_atom": 0, "magnetic_order": "none"}, "notes_on_the_results": {"notes": ["The remaining notes are on the crystal's structure and ground state.", "The crystal's structure is within 0.1 Å of space group Fm-3m.", "The crystal's relaxation began in space group C2 with 40 atoms in the primitive cell, and ended within 0.03 Å of the higher symmetry of space group C2/m."]}, "run_times": {"this_property": ["Our DFT code, r²SCAN+U single point with density of states, 2 runs (40 atoms, 108 k-points, 576-point k-mesh for the density of states): 12 to 16 min each on 16 vCPUs (Intel Xeon).", "Of these, the runs added for the analysis of the shells (methods run: r²SCAN+U) used 4.2 vCPU-hours.", "Of these, the runs added for the analysis of the band edges (methods run: r²SCAN+U) used 3.2 vCPU-hours.", "A calculation may also rest on runs that weren't added for it."]}}